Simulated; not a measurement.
{"property": "capture of carriers at a defect's level", "host": "wurtzite GaN", "formula": "GaN", "space_group": "P6_3mc", "defect": "Ca on a site of Ga next to Mn on a site of Ga", "symbol": "Ca_Ga–Mn_Ga", "level": "(-1/-2)", "series": ["Capture at the levels of Ca_Ga–Mn_Ga in wurtzite GaN", "Capture at the (-1/-2) level of Ca_Ga in wurtzite GaN, alone and with a neighbouring defect", "Capture at the (-1/-2) level of Mn_Ga in wurtzite GaN, alone and with a neighbouring defect"], "method": "Every value is calculated by DFT, and not measured, in our plane-wave PAW DFT code. Each is under its method's name: the screened hybrid HSE06; DD-r²SCAN, which is r²SCAN with a share of 1/ε∞ = 0.184 of unscreened exact exchange; the middle-range hybrid HISS; or plain r²SCAN, whose gap is too narrow. The cell has 156 sites, on r²SCAN's lattice, with one mean-value k-point and smooth cutoffs centred on 480 eV (HSE06 and HISS) and 510 eV (DD-r²SCAN and r²SCAN). Each charge's start came from a search of many sites, shapes and spins in r²SCAN and HSE06, on an earlier build. HSE06 relaxed those starts. To find two states that a downhill path joins, one charge's structure is then given the other charge and relaxed. Each method relaxed both states at those spins, and followed each along the line through the minima, with closed shells kept unpolarised. Lower electronic states were searched for at both minima's structures, and not at the other points. The points take a looser SCF tolerance than the default, which moved a test's energy by under 0.2 meV. Where the carrier leaves its orbital on the defect, the difference of the two curves is extended as a straight line. Levels have Kumagai and Oba's correction (Phys. Rev. B 89, 195205), and count from that method's own band edges. The ions beyond the cell are added, as a second vibration that a point charge displaces, to the relaxation energies, Huang–Rhys factors, light, barriers and cross-sections. Cross-sections follow Alkauskas, Yan and Van de Walle (Phys. Rev. B 90, 075202), on each method's anharmonic curves. All take HSE06's electron–phonon coupling with the bands within 26 meV of the edge, uncorrected for the cell's charge, and a point charge's Sommerfeld factor at HSE06's harmonic mean mass. That analysis is by our own code. There is no spin–orbit coupling, dispersion term, vibrational entropy or narrowing of the gap by vibrations.", "lab_check": {"result": "This kind missed most of the marks that were set before it was compared with measurements. Only its levels passed. The figures are HSE06's, mostly for Si, Ge and GaN, and no gate oxide or silicon nitride was checked.", "levels": "Passed in HSE06 and DD-r²SCAN, and missed in the other two. 55 of 57 were found, and missed by 0.13 eV on average (10% of the gap), and by up to 0.67. DD-r²SCAN's missed by 0.13, HISS's by 0.18 and r²SCAN's by 0.28. Differences within a host missed by 0.14 eV, which is 90% of their mean size, though those over 0.2 eV had the right sign in 93% of pairs. The only three in oxides (Ga₂O₃ and ZnO) were all about 0.4 eV too shallow (34 to 71% of their depth). HSE06's gaps of GaN and AlN are 8% too narrow, and the other hybrids' 5 to 16% too wide. Oxides' gaps may be further off.", "relaxation_energies": "Missed. 20 were too large by 0.17 eV on average (53% of the measured mean), as an offset and not a factor, and the other hybrids' were larger still. In GaN about 0.07 eV of that comes from how the measured ones are defined. Changes within a host were good to 28%, and those over 0.1 eV had the right sign in 96% of pairs. Ten phonon energies were 37% too low, largely as they leave out the ions beyond the cell.", "light": "Missed. All 16 energies were too low, by 0.45 eV on average (17%; DD-r²SCAN's missed by 12% and HISS's by 11%) and by up to 1.3 in ZnO, though changes over 0.2 eV within a host all had the right sign. Ten widths in GaN were within 11% on average, but their order was unreliable.", "cross_sections": "Missed badly. 30 of 44 got a value. The 16 that release under three times their relaxation energy were off by a median factor of 10, and by up to 10⁵. The other 14 were off by a median factor of about 6,000, and by up to 10¹⁰ or more, nearly all too low, as were all 7 at attractive centres.", "barriers": "Missed. The cross-sections' own had a value for only 11, which missed by 0.02 eV on average, or as much as their size. Of the 16 classical barriers on the curves, 8 were under 0.1 eV, and the rest were 0.12 to 2.3 eV. So a high barrier or a small cross-section here doesn't show that the real capture is slow."}, "known_error": "A random sample, of 69 levels of 25 defects, was repeated in HSE06 in a cell about twice as large, at one k-point. In gaps over 2 eV the levels moved by 0.3% of the gap on average, the relaxation energies by 1.5% of their mean and the barriers by 5% of theirs. In narrower gaps those were 1.3%, 7% and 27%, the last mostly in a few cases. Cross-sections typically moved under twofold, but at worst by over 10⁵ (in Ge). By the later, fuller set of those repeats, about one in nine distances between the minima, and one in seven Huang–Rhys factors, moved by 10% or more. Searching 26 crossings in all coordinates changed their barriers by about 20% of their mean, and lowered 5 by over 0.1 eV. In a small cell, VASP's HSE06 repeated 172 sums of the two relaxation energies to 0.3% of their mean in the wider gaps, and to 0.5% in the narrower. In one more it ended in another electronic state, and was 55% higher. A barrier that rests on an extended curve is rough. Searching 61 defects again, with three times the random moves, found a lower state at 7 of their 183 stable charges (4%).", "definitions": "Q is the mass-weighted distance along the straight line from the higher charge's minimum (x = 0) to the lower's (x = 1). A charge's relaxation energy is its energy at the other's structure above its own minimum. Its phonon energy is from the cell's curvature along Q about that minimum, and its Huang–Rhys factor counts the phonons in its relaxation. A barrier on the curves is the least classical energy at which the two states meet, with the carrier at its band's edge. Tunnelling or a crossing off the line can make a real activation energy far lower, and a repulsive centre's field adds to it. Marcus's is (released − λ)²/4λ, for the mean relaxation energy λ, where the two are within twofold. A capture is inverted if it releases more than the final charge's relaxation energy. Light's energies are vertical ones, between the level and that band's edge. They're given where they lie in the gap and both charges keep the carrier on the defect, and don't show that it glows. A width is at half height, for a Gaussian. It takes one vibration along the line for all those in the cell, and so is narrower than they would give wherever soft and stiff ones both take part. A cross-section is for direct capture by many phonons alone, into one final structure, and is the coefficient over √(3kT/m), with the density-of-states mass. It leaves out capture through excited or hydrogen-like states, other vibrations, Auger capture and light, so a real one can be far larger. The carrier is taken to be in its band, though many oxides trap holes by themselves. A host's atom between the sites, with an empty site beside it, has sometimes just swung aside by about 1 Å, with its bonds whole. A small v is a vacancy.", "notes_with_values_in_HSE06_unless_they_name_another_method": ["Some of these results are doubtful; see the notes after them."], "band_gap_eV": {"HSE06": 3.21, "DD-r²SCAN": 3.69, "HISS": 4.06, "r²SCAN": 2.36}, "level_above_valence_band_eV": {"HSE06": 2.44, "DD-r²SCAN": 2.59, "HISS": 2.54, "r²SCAN": 2.22}, "distance_between_the_minima_u½Å": {"HSE06": 1.52, "DD-r²SCAN": 1.48, "HISS": 1.48, "r²SCAN": 1.49}, "longest_move_of_an_atom_Å": {"HSE06": 0.21, "DD-r²SCAN": 0.2, "HISS": 0.21, "r²SCAN": 0.19}, "part_of_each_relaxation_energy_from_ions_beyond_the_cell_eV": 0.14, "states": [{"charge": -1, "net_spin_μB": 4, "structure_in_HSE06": "One Mn lies on a 4-fold site of Ga, with 4 N at 1.86 to 2.04 Å. One Ca lies on a 4-fold site of Ga, with 4 N at 2.22 to 2.26 Å. Those two atoms are 3.15 Å apart.", "relaxation_energy_eV": {"HSE06": 0.71, "DD-r²SCAN": 0.7, "HISS": 0.76, "r²SCAN": 0.63}, "phonon_energy_meV": {"HSE06": 48, "DD-r²SCAN": 49, "HISS": 53, "r²SCAN": 45}, "Huang_Rhys_factor": {"HSE06": 13.0, "DD-r²SCAN": 13.0, "HISS": 13.0, "r²SCAN": 12.0}}, {"charge": -2, "net_spin_μB": 5, "structure_in_HSE06": "One Mn lies on a 4-fold site of Ga, with 4 N at 2.01 to 2.10 Å. One Ca lies on a 4-fold site of Ga, with 4 N at 2.18 to 2.26 Å. Those two atoms are 3.15 Å apart.", "relaxation_energy_eV": {"HSE06": 0.76, "DD-r²SCAN": 0.76, "HISS": 0.85, "r²SCAN": 0.65}, "phonon_energy_meV": {"HSE06": 45, "DD-r²SCAN": 47, "HISS": 50, "r²SCAN": 43}, "Huang_Rhys_factor": {"HSE06": 15.0, "DD-r²SCAN": 15.0, "HISS": 16.0, "r²SCAN": 13.0}}], "electron_capture": {"reaction": "Ca_Ga–Mn_Ga(-1) + e⁻ → Ca_Ga–Mn_Ga(-2)", "centre": "repulsive", "energy_released_eV": {"HSE06": 0.77, "DD-r²SCAN": 1.1, "HISS": 1.52, "r²SCAN": 0.14}, "barrier_on_the_curves_eV": {"HSE06": 0.0, "DD-r²SCAN": 0.04}, "Marcus's_barrier_eV": {"HSE06": 0.0, "DD-r²SCAN": 0.05, "HISS": 0.16, "r²SCAN": 0.1}, "emitted_light_eV": {"DD-r²SCAN": 0.34, "HISS": 0.67}, "absorbed_light_that_frees_the_carrier_eV": {"HSE06": 1.48, "DD-r²SCAN": 1.8, "HISS": 2.28, "r²SCAN": 0.78}, "doubts_on_the_cross_section": "The coupling along the line is very weak, as it is where symmetry forbids it, so other vibrations, or a band just past the edge, may carry the capture.", "direct_multiphonon_cross_section_at_300_K_cm²": {"HSE06": 6.4e-19, "DD-r²SCAN": 2.8e-19, "HISS": 4.1e-20, "r²SCAN": 1.3e-20}, "its_range_among_the_hybrids_in_decades": 1.2, "in_HSE06": {"coupling_eV_per_u½Å": 0.0027, "coupling_taken_at": "Ca_Ga–Mn_Ga(-2)", "Sommerfeld_factor_at_300_K": 0.034, "coefficient_at_300_K_cm³_per_s": 1.7e-11, "cross_section_cm²": {"150 K": 2.8e-19, "450 K": 8.4e-19}, "its_activation_energy_near_300_K_eV": 0.02}}, "hole_capture": {"reaction": "Ca_Ga–Mn_Ga(-2) + h⁺ → Ca_Ga–Mn_Ga(-1)", "centre": "attractive", "energy_released_eV": {"HSE06": 2.44, "DD-r²SCAN": 2.59, "HISS": 2.54, "r²SCAN": 2.22}, "barrier_rests_on_an_extended_curve_in": "HSE06, DD-r²SCAN and r²SCAN", "Marcus's_barrier_eV": {"HSE06": 0.99, "DD-r²SCAN": 1.19, "HISS": 0.94, "r²SCAN": 0.97}, "emitted_light_eV": {"HSE06": 1.73, "DD-r²SCAN": 1.89, "HISS": 1.78, "r²SCAN": 1.59}, "its_width_at_0_K_eV": {"HSE06": 0.44, "DD-r²SCAN": 0.44, "HISS": 0.45, "r²SCAN": 0.42}, "absorbed_light_that_frees_the_carrier_eV": {"HSE06": 3.2, "DD-r²SCAN": 3.35, "HISS": 3.39}, "doubts_on_the_cross_section": "In HSE06 the capture releases over three times its relaxation energy, where one vibration gives far too little, and other routes usually take over. An attractive centre often captures much faster through its hydrogen-like states.", "direct_multiphonon_cross_section_at_300_K_cm²": {"HSE06": 2.9e-24, "DD-r²SCAN": "under 1e-24", "HISS": "under 1e-24", "r²SCAN": 2.9e-23}, "in_HSE06": {"coupling_eV_per_u½Å": 0.0083, "coupling_taken_at": "Ca_Ga–Mn_Ga(-1)", "Sommerfeld_factor_at_300_K": 23.0, "coefficient_at_300_K_cm³_per_s": 2.9e-17, "cross_section_cm²": {"150 K": "under 1e-24", "450 K": 2e-23}, "its_activation_energy_near_300_K_eV": 0.09}}, "agreement_between_methods": {"the_level_lies": {"in the gap's upper half": "HSE06, DD-r²SCAN, HISS and r²SCAN"}, "the_lower_barrier_on_the_curves_is": {"the electron's": "HSE06, DD-r²SCAN, HISS and r²SCAN"}, "the_electron's_capture_is": {"inverted": "HSE06, DD-r²SCAN and HISS", "not inverted": "r²SCAN"}, "the_hole's_capture_is": {"inverted": "HSE06, DD-r²SCAN, HISS and r²SCAN"}, "range_of_λ_among_the_hybrids_as_percent_of_its_mean": 10}, "atoms_in_HSE06": {"orbital_that_takes_the_carrier": "By Löwdin's projections at x = 0.5 and one k-point, which can make like atoms differ, it has 43% on Mn1 (mostly d), 24% on N1 (mostly p), 8% on N2 (mostly p) and 8% on N3 (mostly p), and 2% on the half of the atoms that is furthest from the defect.", "bonds_and_near_distances_that_change_most_Å_from_-1_to_-2": ["N1–Mn1 1.862 → 2.013", "N2–Mn1 1.976 → 2.077", "N3–Mn1 1.977 → 2.077", "N1–Ca1 2.260 → 2.184", "Ga2–N1 1.906 → 1.848", "N1–Ga1 1.907 → 1.849"], "columns": "atom | place at x = 0, in Å from the defect's middle | move to x = 1, in Å | moments at x = 0 and 1, in μB | Bader charges likewise", "nearest_atoms": ["Mn1 | 0.80 -0.46 -1.27 | -0.04 0.02 0.02 | 3.64 4.38 | 1.53 1.30", "Ca1 | -0.80 0.46 1.27 | -0.06 0.03 0.00 | 0.01 0.03 | 1.46 1.45", "N1 | 1.06 -0.61 0.56 | -0.08 0.05 0.18 | -0.01 0.08 | -1.62 -1.77", "N2 | 2.39 0.56 -1.86 | 0.07 0.01 -0.06 | 0.04 0.07 | -1.67 -1.73", "N3 | 0.71 -2.35 -1.86 | 0.02 -0.06 -0.06 | 0.04 0.07 | -1.68 -1.73", "N4 | -0.90 0.52 -1.85 | -0.08 0.05 0.00 | 0.07 0.06 | -1.72 -1.74", "N5 | -2.67 -0.55 0.64 | -0.03 -0.02 -0.01 | 0.00 0.00 | -1.74 -1.75", "N6 | -0.86 2.58 0.64 | 0.00 0.04 -0.01 | 0.00 0.00 | -1.74 -1.75", "N7 | -0.86 0.49 3.52 | 0.00 0.00 0.01 | 0.00 0.00 | -1.74 -1.74", "Ga1 | 0.79 -2.33 1.34 | -0.01 0.04 0.03 | 0.01 0.02 | 1.68 1.67", "Ga2 | 2.42 0.48 1.34 | -0.04 -0.01 0.03 | 0.02 0.02 | 1.68 1.67"]}, "curves_in_HSE06": {"columns": "x | Q in u½Å | the cell's energy in eV above its own minimum, of Ca_Ga–Mn_Ga(-1) | of Ca_Ga–Mn_Ga(-2). Brackets mark a point that the curve leaves out, as one charge's electrons are changing their state there or before it, and a dash one that wasn't obtained.", "points": ["-1.81 | -2.75 | 2.618 | –", "-1.36 | -2.08 | 1.418 | (3.324)", "-0.48 | -0.72 | 0.156 | 1.382", "0.00 | 0.00 | 0.000 | 0.614", "0.25 | 0.38 | 0.039 | 0.339", "0.50 | 0.76 | 0.152 | 0.148", "0.75 | 1.14 | 0.330 | 0.036", "1.00 | 1.52 | 0.567 | 0.000", "1.49 | 2.26 | 1.174 | 0.131", "2.05 | 3.12 | 2.066 | 0.582", "2.66 | 4.05 | (3.154) | 1.379", "3.33 | 5.07 | – | 2.576"]}, "host_crystal": {"primitive_cell_Å": ["3.1839 0.0000 0.0000", "-1.5920 2.7574 0.0000", "0.0000 0.0000 5.1846"], "supercell_matrix": [[3, -1, 1], [-2, -3, 2], [1, -2, -2]], "nearest_image_Å": 12.6, "means_over_directions_in_r²SCAN": {"optical_permittivity": 5.43, "static_permittivity": 9.95, "mean_longitudinal_optical_phonon_meV": 91}, "masses_of_one_band_and_valley_in_HSE06": {"electron": {"density_of_states": 0.2, "harmonic_mean": 0.2}, "hole": {"density_of_states": 1.4, "harmonic_mean": 0.51}}}, "notes_on_the_results": {"notes_with_values_in_HSE06_unless_they_name_another_method": ["In the search for starts this pair at -2 lay above its separated parts at every Fermi level, so there it isn't bound, and would last only while they can't move.", "When the lowest Ca_Ga–Mn_Ga(-2) was given a hole, it relaxed to a state 0.08 eV above the lowest Ca_Ga–Mn_Ga(-1)."]}, "run_times": ["HSE06 relaxation and search for lower electronic states in our DFT code, 4 runs (156 atoms): 30 to 41 s each on one H100.", "HSE06 in our DFT code: both charges' relaxations, the points of both curves, and the searches for lower electronic states (156 atoms): 225 s on one H100.", "HSE06 relaxation of the perfect supercell, and band edges in the primitive cell, in our DFT code (156 atoms): 19 s on one H200.", "HSE06 electron–phonon couplings with the band edges in our DFT code (156 atoms): 151 s on one H100.", "DD-r²SCAN in our DFT code: both charges' relaxations, the points of both curves, and the searches for lower electronic states (156 atoms): 278 s on one H100.", "DD-r²SCAN relaxation of the perfect supercell, and band edges in the primitive cell, in our DFT code (156 atoms): 17 s on one H200.", "HISS in our DFT code: both charges' relaxations, the points of both curves, and the searches for lower electronic states (156 atoms): 304 s on one H100.", "HISS relaxation of the perfect supercell, and band edges in the primitive cell, in our DFT code (156 atoms): 28 s on one H200.", "r²SCAN in our DFT code: both charges' relaxations, the points of both curves, and the searches for lower electronic states (156 atoms): 1,304 s on 32 vCPUs (AMD EPYC 9755).", "r²SCAN relaxation of the perfect supercell, and band edges in the primitive cell, in our DFT code (156 atoms): 12 s on one H200."]}